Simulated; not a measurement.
{"formula": "CsNaGeF6", "space_group": "Pbcm", "property": "spin–orbit splittings at the band edges", "method": {"name": "r²SCAN with spin–orbit coupling", "program": "dft", "known_error": "In our tests on 11 semiconductors with no atom heavier than tellurium, r²SCAN's split-off energies were typically 5% under the measured ones (in Carrier and Wei, arXiv:cond-mat/0403409), while its gaps are usually too narrow, and its spin splittings have had only one test against measurement (Sakano et al., arXiv:1205.3005)."}, "notes": ["The bands, and so the gap, were made self-consistent with spin–orbit coupling, with no atom moved.", "The crystal has an inversion, which with time reversal keeps every level twofold, so no band's spins are split.", "Coordinates of k are in the reciprocal axes of the conventional cell.", "The remaining notes are on the crystal's structure and ground state.", "The gap of a halide in r²SCAN is typically 25 to 35% too narrow, by our tests."], "values": {"r²SCAN_gap_without_the_coupling_eV": 7.04, "r²SCAN_gap_with_the_coupling_eV": 7.04, "valence_top_at": "zone-boundary point k = (0.5, 0, 0)", "conduction_bottom_at": "Γ", "valence_spin_splitting_meV": 0, "valence_spin_splitting_coefficient_α_eV_Å": 0, "conduction_spin_splitting_meV": 0, "conduction_spin_splitting_coefficient_α_eV_Å": 0}, "structure": {"cell": {"a": 6.487, "b": 10.817, "c": 8.219}, "sites": [["Cs", "4c", 0.1683, 0.25, 0], ["Na", "4d", 0.2973, 0.5696, 0.25], ["Ge", "4d", 0.2705, 0.9221, 0.25], ["F", "4d", -0.0036, 0.4704, 0.25], ["F", "4d", 0.1862, 0.7631, 0.25], ["F", "4d", 0.3538, 0.0824, 0.25], ["F", "4d", 0.4611, 0.3765, 0.25], ["F", "8e", 0.2681, 0.5768, 0.5313]], "relaxed_in": "r²SCAN", "starting_structure": "a calculated one from the Materials Cloud three-dimensional crystals database, as copied in the data set Massive Atomic Diversity"}, "ground_state": {"method": "r²SCAN", "program": "dft", "energy_above_hull_meV_per_atom": 1, "magnetic_order": "none"}, "notes_on_the_results": {"notes": ["Without the coupling, neither edge is a threefold level that lies clear of the other bands, so no split-off energy is given."]}, "run_times": {"this_property": ["r²SCAN+SOC single point with band energies (36 atoms, 24 k-points, with a search for the band edges over many further k-points): 48 s on 16 vCPUs (AMD EPYC)."]}}